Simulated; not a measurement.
{"property": "capture of carriers at a defect's level", "host": "β-Ga₂O₃", "formula": "Ga2O3", "space_group": "C2/m", "defect": "N on a site of O next to Zr on a site of Ga", "symbol": "N_O–Zr_Ga", "level": "(+2/+1)", "lies_on": "site 2 of Ga's 2 kinds (6 O at a mean 2.00 Å in the crystal) and site 3 of O's 3 kinds (3 Ga at a mean 1.87 Å in the crystal)", "series": ["Capture at the levels of N_O–Zr_Ga in β-Ga₂O₃", "Capture at the (+2/+1) level of N_O in β-Ga₂O₃, alone and with a neighbouring defect", "Capture at the (+2/+1) level of Zr_Ga in β-Ga₂O₃, alone and with a neighbouring defect"], "method": "Every value is calculated by DFT, and not measured, in our plane-wave PAW DFT code. Each is under its method's name: the screened hybrid HSE06; DD-r²SCAN, which is r²SCAN with a share of 1/ε∞ = 0.265 of unscreened exact exchange; the middle-range hybrid HISS; or plain r²SCAN, whose gap is too narrow. The cell has 170 sites, on r²SCAN's lattice, with one mean-value k-point and smooth cutoffs centred on 510 eV (HSE06 and HISS) and 540 eV (DD-r²SCAN and r²SCAN). Each charge's start came from a search of many sites, shapes and spins in r²SCAN and HSE06, on an earlier build. HSE06 relaxed those starts. To find two states that a downhill path joins, one charge's structure is then given the other charge and relaxed. Each method relaxed both states at those spins, and followed each along the line through the minima, with closed shells kept unpolarised. Lower electronic states were searched for at both minima's structures, and not at the other points. The points take a looser SCF tolerance than the default, which moved a test's energy by under 0.2 meV. Where the carrier leaves its orbital on the defect, the difference of the two curves is extended as a straight line. Levels have Kumagai and Oba's correction (Phys. Rev. B 89, 195205), and count from that method's own band edges. The ions beyond the cell are added, as a second vibration that a point charge displaces, to the relaxation energies, Huang–Rhys factors, light, barriers and cross-sections. Cross-sections follow Alkauskas, Yan and Van de Walle (Phys. Rev. B 90, 075202), on each method's anharmonic curves. All take HSE06's electron–phonon coupling with the bands within 26 meV of the edge, uncorrected for the cell's charge, and a point charge's Sommerfeld factor at HSE06's harmonic mean mass. That analysis is by our own code. There is no spin–orbit coupling, dispersion term, vibrational entropy or narrowing of the gap by vibrations.", "lab_check": {"result": "This kind missed most of the marks that were set before it was compared with measurements. Only its levels passed. The figures are HSE06's, mostly for Si, Ge and GaN, and no gate oxide or silicon nitride was checked.", "levels": "Passed in HSE06 and DD-r²SCAN, and missed in the other two. 55 of 57 were found, and missed by 0.13 eV on average (10% of the gap), and by up to 0.67. DD-r²SCAN's missed by 0.13, HISS's by 0.18 and r²SCAN's by 0.28. Differences within a host missed by 0.14 eV, which is 90% of their mean size, though those over 0.2 eV had the right sign in 93% of pairs. The only three in oxides (Ga₂O₃ and ZnO) were all about 0.4 eV too shallow (34 to 71% of their depth). HSE06's gaps of GaN and AlN are 8% too narrow, and the other hybrids' 5 to 16% too wide. Oxides' gaps may be further off.", "relaxation_energies": "Missed. 20 were too large by 0.17 eV on average (53% of the measured mean), as an offset and not a factor, and the other hybrids' were larger still. In GaN about 0.07 eV of that comes from how the measured ones are defined. Changes within a host were good to 28%, and those over 0.1 eV had the right sign in 96% of pairs. Ten phonon energies were 37% too low, largely as they leave out the ions beyond the cell.", "light": "Missed. All 16 energies were too low, by 0.45 eV on average (17%; DD-r²SCAN's missed by 12% and HISS's by 11%) and by up to 1.3 in ZnO, though changes over 0.2 eV within a host all had the right sign. Ten widths in GaN were within 11% on average, but their order was unreliable.", "cross_sections": "Missed badly. 30 of 44 got a value. The 16 that release under three times their relaxation energy were off by a median factor of 10, and by up to 10⁵. The other 14 were off by a median factor of about 6,000, and by up to 10¹⁰ or more, nearly all too low, as were all 7 at attractive centres.", "barriers": "Missed. The cross-sections' own had a value for only 11, which missed by 0.02 eV on average, or as much as their size. Of the 16 classical barriers on the curves, 8 were under 0.1 eV, and the rest were 0.12 to 2.3 eV. So a high barrier or a small cross-section here doesn't show that the real capture is slow."}, "known_error": "A random sample, of 69 levels of 25 defects, was repeated in HSE06 in a cell about twice as large, at one k-point. In gaps over 2 eV the levels moved by 0.3% of the gap on average, the relaxation energies by 1.5% of their mean and the barriers by 5% of theirs. In narrower gaps those were 1.3%, 7% and 27%, the last mostly in a few cases. Cross-sections typically moved under twofold, but at worst by over 10⁵ (in Ge). By the later, fuller set of those repeats, about one in nine distances between the minima, and one in seven Huang–Rhys factors, moved by 10% or more. Searching 26 crossings in all coordinates changed their barriers by about 20% of their mean, and lowered 5 by over 0.1 eV. In a small cell, VASP's HSE06 repeated 172 sums of the two relaxation energies to 0.3% of their mean in the wider gaps, and to 0.5% in the narrower. In one more it ended in another electronic state, and was 55% higher. A barrier that rests on an extended curve is rough. Searching 61 defects again, with three times the random moves, found a lower state at 7 of their 183 stable charges (4%).", "definitions": "Q is the mass-weighted distance along the straight line from the higher charge's minimum (x = 0) to the lower's (x = 1). A charge's relaxation energy is its energy at the other's structure above its own minimum. Its phonon energy is from the cell's curvature along Q about that minimum, and its Huang–Rhys factor counts the phonons in its relaxation. A barrier on the curves is the least classical energy at which the two states meet, with the carrier at its band's edge. Tunnelling or a crossing off the line can make a real activation energy far lower, and a repulsive centre's field adds to it. Marcus's is (released − λ)²/4λ, for the mean relaxation energy λ, where the two are within twofold. A capture is inverted if it releases more than the final charge's relaxation energy. Light's energies are vertical ones, between the level and that band's edge. They're given where they lie in the gap and both charges keep the carrier on the defect, and don't show that it glows. A width is at half height, for a Gaussian. It takes one vibration along the line for all those in the cell, and so is narrower than they would give wherever soft and stiff ones both take part. A cross-section is for direct capture by many phonons alone, into one final structure, and is the coefficient over √(3kT/m), with the density-of-states mass. It leaves out capture through excited or hydrogen-like states, other vibrations, Auger capture and light, so a real one can be far larger. The carrier is taken to be in its band, though many oxides trap holes by themselves. A host's atom between the sites, with an empty site beside it, has sometimes just swung aside by about 1 Å, with its bonds whole. A small v is a vacancy.", "notes_with_values_in_HSE06_unless_they_name_another_method": ["In this host HSE06 traps a hole with no defect, about 0.24 eV from its band's edge. So a defect binds one only by as much as its level is deeper than that.", "Some of these results are doubtful; see the notes after them."], "band_gap_eV": {"HSE06": 4.21, "DD-r²SCAN": 5.54, "HISS": 5.39, "r²SCAN": 3.02}, "level_above_valence_band_eV": {"HSE06": 1.39, "DD-r²SCAN": 1.77, "HISS": 1.85, "r²SCAN": 0.34}, "distance_between_the_minima_u½Å": {"HSE06": 4.29, "DD-r²SCAN": 4.36, "HISS": 4.47, "r²SCAN": 4.08}, "longest_move_of_an_atom_Å": {"HSE06": 0.59, "DD-r²SCAN": 0.6, "HISS": 0.61, "r²SCAN": 0.56}, "part_of_each_relaxation_energy_from_ions_beyond_the_cell_eV": 0.3, "states": [{"charge": 2, "net_spin_μB": 0, "structure_in_HSE06": "One N lies 0.64 Å from a 3-fold site of O, with 1 O at 1.50 Å, 2 Ga at 1.97 to 1.98 Å and 1 Zr at 2.20 Å. One Zr lies on a 6-fold site of Ga, with 5 O at 2.00 to 2.21 Å and 1 N at 2.20 Å. Those two atoms are 2.20 Å apart.", "relaxation_is_a_rough_one_from_an_extended_curve_in": "r²SCAN", "relaxation_energy_eV": {"HSE06": 2.42, "DD-r²SCAN": 2.53, "HISS": 2.82, "r²SCAN": 1.63}, "phonon_energy_meV": {"HSE06": 82, "DD-r²SCAN": 80, "HISS": 86, "r²SCAN": 73}, "Huang_Rhys_factor": {"HSE06": 30.0, "DD-r²SCAN": 31.0, "HISS": 33.0, "r²SCAN": 22.0}}, {"charge": 1, "net_spin_μB": 1, "structure_in_HSE06": "One N lies on a 3-fold site of O, with 2 Ga at 1.88 Å and 1 Zr at 2.13 Å. One Zr lies on a 6-fold site of Ga, with 5 O at 2.01 to 2.20 Å and 1 N at 2.13 Å. Those two atoms are 2.13 Å apart.", "relaxation_is_a_rough_one_from_an_extended_curve_in": "HSE06, DD-r²SCAN, HISS and r²SCAN", "relaxation_energy_eV": {"HSE06": 3.83, "DD-r²SCAN": 4.19, "HISS": 4.48, "r²SCAN": 3.49}, "phonon_energy_meV": {"HSE06": 32, "DD-r²SCAN": 33, "HISS": 34, "r²SCAN": 32}, "Huang_Rhys_factor": {"HSE06": 120.0, "DD-r²SCAN": 120.0, "HISS": 130.0, "r²SCAN": 110.0}}], "electron_capture": {"reaction": "N_O–Zr_Ga(+2) + e⁻ → N_O–Zr_Ga(+1)", "centre": "attractive", "energy_released_eV": {"HSE06": 2.81, "DD-r²SCAN": 3.77, "HISS": 3.54, "r²SCAN": 2.68}, "barrier_rests_on_an_extended_curve_in": "HSE06, DD-r²SCAN, HISS and r²SCAN", "barrier_on_the_curves_eV": {"DD-r²SCAN": 0.02, "HISS": 0.08, "r²SCAN": 0.07}, "Marcus's_barrier_eV": {"HSE06": 0.01, "DD-r²SCAN": 0.01, "HISS": 0.0}, "no_cross_section": "No usable electron–phonon coupling was obtained."}, "hole_capture": {"reaction": "N_O–Zr_Ga(+1) + h⁺ → N_O–Zr_Ga(+2)", "centre": "repulsive", "energy_released_eV": {"HSE06": 1.39, "DD-r²SCAN": 1.77, "HISS": 1.85, "r²SCAN": 0.34}, "Marcus's_barrier_eV": {"HSE06": 0.24, "DD-r²SCAN": 0.19, "HISS": 0.22}, "no_cross_section": "No usable electron–phonon coupling was obtained."}, "agreement_between_methods": {"the_level_lies": {"in the gap's lower half": "HSE06, DD-r²SCAN, HISS and r²SCAN"}, "the_lower_barrier_on_the_curves_is": {"the electron's": "HSE06, DD-r²SCAN, HISS and r²SCAN"}, "the_electron's_capture_is": {"not inverted": "HSE06, DD-r²SCAN, HISS and r²SCAN"}, "the_hole's_capture_is": {"not inverted": "HSE06, DD-r²SCAN, HISS and r²SCAN"}, "range_of_λ_among_the_hybrids_as_percent_of_its_mean": 16}, "atoms_in_HSE06": {"orbital_that_takes_the_carrier": "By Löwdin's projections at x = 0.4 and one k-point, which can make like atoms differ, it has 54% on N1 (mostly p) and 27% on O1 (mostly p), and 1% on the half of the atoms that is furthest from the defect.", "bonds_and_near_distances_that_change_most_Å_from_+2_to_+1": ["O1–N1 1.497 → 2.635", "Ga5–O1 2.259 → 1.969", "Ga4–O1 2.038 → 1.848", "Ga3–O1 2.026 → 1.847", "Ga2–N1 1.980 → 1.879", "Ga1–N1 1.975 → 1.879"], "columns": "atom | place at x = 0, in Å from the defect's middle | move to x = 1, in Å | moments at x = 0 and 1, in μB | Bader charges likewise", "nearest_atoms": ["N1 | -1.08 0.00 0.21 | 0.02 0.00 -0.59 | 0.00 0.74 | -0.95 -1.23", "Zr1 | 1.08 0.00 -0.21 | -0.02 0.00 0.01 | 0.00 0.03 | 2.69 2.71", "O1 | -1.36 0.00 1.68 | -0.14 0.00 0.54 | 0.00 0.06 | -0.93 -1.32", "Ga1 | -1.99 1.55 -0.61 | -0.04 0.03 -0.10 | 0.00 0.03 | 1.92 1.93", "Ga2 | -1.99 -1.55 -0.62 | -0.04 -0.02 -0.09 | 0.00 0.03 | 1.92 1.93", "O2 | 1.29 1.64 -1.32 | 0.04 0.00 0.00 | 0.00 0.01 | -1.34 -1.34", "O3 | 1.29 -1.65 -1.32 | 0.04 0.00 0.00 | 0.00 0.01 | -1.34 -1.34", "O4 | 2.96 -0.01 0.58 | 0.01 0.01 0.03 | 0.00 0.00 | -1.35 -1.37", "O5 | 0.88 -1.57 1.33 | -0.06 0.02 0.01 | 0.00 0.00 | -1.36 -1.37", "O6 | 0.88 1.56 1.34 | -0.05 -0.01 0.00 | 0.00 0.00 | -1.35 -1.37", "Ga3 | -0.47 -1.58 2.56 | -0.07 0.06 0.06 | 0.00 0.00 | 1.97 1.98", "Ga4 | -0.47 1.60 2.58 | -0.07 -0.06 0.04 | 0.00 0.00 | 1.96 1.98", "Ga5 | -3.61 0.01 1.96 | 0.15 0.00 0.05 | 0.00 0.00 | 2.03 2.05"]}, "curves_in_HSE06": {"columns": "x | Q in u½Å | the cell's energy in eV above its own minimum, of N_O–Zr_Ga(+2) | of N_O–Zr_Ga(+1). Brackets mark a point that the curve leaves out, as one charge's electrons are changing their state there or before it, and a dash one that wasn't obtained.", "points": ["-0.32 | -1.36 | 2.678 | (5.593)", "-0.25 | -1.09 | 1.453 | (4.367)", "-0.18 | -0.78 | 0.616 | (3.527)", "-0.15 | -0.63 | 0.366 | (3.275)", "0.00 | 0.00 | 0.000 | (2.871)", "0.20 | 0.86 | 0.325 | 2.035", "0.40 | 1.72 | 0.894 | 0.978", "0.60 | 2.57 | 1.419 | 0.385", "0.80 | 3.43 | 1.819 | 0.090", "1.00 | 4.29 | 2.119 | 0.000", "1.25 | 5.35 | 2.450 | 0.128", "1.54 | 6.59 | (2.930) | 0.593", "1.83 | 7.85 | (3.624) | 1.402", "2.13 | 9.14 | (4.620) | 2.615"]}, "host_crystal": {"primitive_cell_Å": ["0.0000 3.0398 0.0000", "-1.3888 0.0000 5.6410", "6.1283 -1.5199 0.0022"], "supercell_matrix": [[-2, -2, -1], [-4, 1, 0], [1, -1, -2]], "nearest_image_Å": 12.6, "means_over_directions_in_r²SCAN": {"optical_permittivity": 3.78, "static_permittivity": 11.0, "mean_longitudinal_optical_phonon_meV": 80}, "masses_of_one_band_and_valley_in_HSE06": {"electron": {"density_of_states": 0.27, "harmonic_mean": 0.27}, "hole": {"density_of_states": 3.7, "harmonic_mean": 3.6}}}, "notes_on_the_results": {"notes_with_values_in_HSE06_unless_they_name_another_method": ["At the other charge's structure N_O–Zr_Ga(+2) has a lower electronic state than the one whose values are given: by 0.33 eV in HSE06 (net spin 2 μB), 0.39 eV in DD-r²SCAN (net spin 2 μB) and 0.26 eV in HISS (net spin 2 μB).", "In the search for starts this pair at +2 and +1 lay above its separated parts at every Fermi level, so there it isn't bound, and would last only while they can't move.", "In HISS an atom moves by over 0.6 Å, so one straight vibration describes the change only roughly."]}, "run_times": ["HSE06 relaxation and search for lower electronic states in our DFT code, 3 runs (170 atoms): 25 to 38 s each on one H100.", "HSE06 in our DFT code: both charges' relaxations, the points of both curves, and the searches for lower electronic states (170 atoms): 227 s on one H100.", "HSE06 relaxation of the perfect supercell, and band edges in the primitive cell, in our DFT code (170 atoms): 19 s on one H200.", "DD-r²SCAN in our DFT code: both charges' relaxations, the points of both curves, and the searches for lower electronic states (170 atoms): 330 s on one H100.", "DD-r²SCAN relaxation of the perfect supercell, and band edges in the primitive cell, in our DFT code (170 atoms): 17 s on one H200.", "HISS in our DFT code: both charges' relaxations, the points of both curves, and the searches for lower electronic states (170 atoms): 330 s on one H100.", "HISS relaxation of the perfect supercell, and band edges in the primitive cell, in our DFT code (170 atoms): 51 s on one H200.", "r²SCAN in our DFT code: both charges' relaxations, the points of both curves, and the searches for lower electronic states (170 atoms): 950 s on 32 vCPUs (Intel Xeon 6975P-C).", "r²SCAN relaxation of the perfect supercell, and band edges in the primitive cell, in our DFT code (170 atoms): 20 s on 32 vCPUs (AMD EPYC)."]}